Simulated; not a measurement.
{"series": "He through openings in monolayer 1H-WSe₂", "what_changes": "the opening", "about": "These values are gathered from the members' own records, and the series may have further members that aren't given here. A pair of members is compared in the methods that have both. The methods disagree on it if two put it in opposite orders, each by more than any stated margin, and it's otherwise too close to tell if one is within that margin. Signs are counted likewise. A percentage is null where the mean size is within the margin. Agreement between methods doesn't show that they're right.", "quantities": [{"quantity": "the highest saddle on the lowest way through that was found, over the free gas and the empty sheet (negative where it's no barrier to a molecule that comes from the gas), in eV", "methods_and_checks": ["Plane-wave PAW DFT in VASP 6.6.1, on a neutral, free-standing sheet. r²SCAN+rVV10 (in TaS₂ and NbS₂, rev-vdW-DF2) relaxed the minima and paths, which the learned potential PET-MAD-S 1.6 proposed, and the other functionals are single points at its structures. Energies are static, with no zero-point terms. This kind missed four of its five marks against measurements, in r²SCAN+rVV10, one of them only for want of two rates. The barriers out of bilayer silica's cage for Ar, Kr and Xe are 1% under, 11% over and 22% over those that we infer from release temperatures on Ru (Zhong et al., Adv. Funct. Mater. 29, 1806583), so their rise from Ar to Xe is 57% too steep. Ten wells on graphene are 19% deeper in all than values scaled from graphite's, and neon's twice as deep. Three wells' heights are within 4%. Of twelve measured limits on rates through perfect sheets, ten are met, and for two we have no rate. We found no measured barrier for a known vacancy, boundary or hole, so those are unchecked. The search can miss a lower path or minimum. Eight random cases were searched again, harder and from another seed: seven gave the same within 2 meV, and one a top 16% higher. In cells 1.8 times as large, three cases on graphene and h-BN had tops and wells within 7%. The other functionals are at the main one's lattice constant, so part of their spread is strain. In graphene and h-BN, RPBE gains about 0.8 eV for each Å by which the sheet's bonds lengthen in all, which can be most of a low barrier, and rev-vdW-DF2 a third of that. On the chalcogenides that turns the relaxations' noise into up to 0.01 eV, or all of helium's well. "], "members": [{"member": "no defect", "r²SCAN+rVV10": 5.06, "HSE06+D3(BJ)": 5.08, "rev-vdW-DF2": 4.93, "RPBE+D3(0)": 5.1}, {"member": "one Se vacancy in the upper face", "r²SCAN+rVV10": 5.1, "HSE06+D3(BJ)": 5.13, "rev-vdW-DF2": 4.96, "RPBE+D3(0)": 5.17}, {"member": "two Se vacancies, one in each face and as close as they can be", "r²SCAN+rVV10": 4.14, "HSE06+D3(BJ)": 4.15, "rev-vdW-DF2": 4.11, "RPBE+D3(0)": 4.36}], "agreement": {"margin": 0.05, "all methods": {"on_each_member's_sign": {"agree": 3, "disagree": 0}, "on_each_pair's_order": {"agree": 2, "disagree": 0, "too_close_to_tell": 1}}, "HSE06+D3(BJ) against r²SCAN+rVV10": {"on_each_member's_sign": {"agree": 3, "disagree": 0}, "on_each_pair's_order": {"agree": 2, "disagree": 0, "too_close_to_tell": 1}, "mean_difference": 0.02, "mean_absolute_difference_as_percent_of_the_mean_size": 0.4, "mean_absolute_difference_in_changes_between_members_as_percent_of_their_mean_size": 2.1}, "rev-vdW-DF2 against r²SCAN+rVV10": {"on_each_member's_sign": {"agree": 3, "disagree": 0}, "on_each_pair's_order": {"agree": 2, "disagree": 0, "too_close_to_tell": 1}, "mean_difference": -0.1, "mean_absolute_difference_as_percent_of_the_mean_size": 2.1, "mean_absolute_difference_in_changes_between_members_as_percent_of_their_mean_size": 11.5}, "RPBE+D3(0) against r²SCAN+rVV10": {"on_each_member's_sign": {"agree": 3, "disagree": 0}, "on_each_pair's_order": {"agree": 2, "disagree": 0, "too_close_to_tell": 1}, "mean_difference": 0.11, "mean_absolute_difference_as_percent_of_the_mean_size": 2.3, "mean_absolute_difference_in_changes_between_members_as_percent_of_their_mean_size": 18.8}}}, {"quantity": "the lowest unbonded minimum that was found at the opening before any hump of the way through, from above, over the free gas and the empty sheet (negative where it binds), in eV", "methods_and_checks": ["Plane-wave PAW DFT in VASP 6.6.1, on a neutral, free-standing sheet. r²SCAN+rVV10 (in TaS₂ and NbS₂, rev-vdW-DF2) relaxed the minima and paths, which the learned potential PET-MAD-S 1.6 proposed, and the other functionals are single points at its structures. Energies are static, with no zero-point terms. This kind missed four of its five marks against measurements, in r²SCAN+rVV10, one of them only for want of two rates. The barriers out of bilayer silica's cage for Ar, Kr and Xe are 1% under, 11% over and 22% over those that we infer from release temperatures on Ru (Zhong et al., Adv. Funct. Mater. 29, 1806583), so their rise from Ar to Xe is 57% too steep. Ten wells on graphene are 19% deeper in all than values scaled from graphite's, and neon's twice as deep. Three wells' heights are within 4%. Of twelve measured limits on rates through perfect sheets, ten are met, and for two we have no rate. We found no measured barrier for a known vacancy, boundary or hole, so those are unchecked. The search can miss a lower path or minimum. Eight random cases were searched again, harder and from another seed: seven gave the same within 2 meV, and one a top 16% higher. In cells 1.8 times as large, three cases on graphene and h-BN had tops and wells within 7%. The other functionals are at the main one's lattice constant, so part of their spread is strain. In graphene and h-BN, RPBE gains about 0.8 eV for each Å by which the sheet's bonds lengthen in all, which can be most of a low barrier, and rev-vdW-DF2 a third of that. On the chalcogenides that turns the relaxations' noise into up to 0.01 eV, or all of helium's well. "], "members": [{"member": "no defect", "r²SCAN+rVV10": -0.011, "HSE06+D3(BJ)": -0.012, "rev-vdW-DF2": -0.028, "RPBE+D3(0)": -0.039}, {"member": "one Se vacancy in the upper face", "r²SCAN+rVV10": -0.022, "HSE06+D3(BJ)": -0.029, "rev-vdW-DF2": -0.034, "RPBE+D3(0)": -0.044}, {"member": "two Se vacancies, one in each face and as close as they can be", "r²SCAN+rVV10": -0.021, "HSE06+D3(BJ)": -0.028, "rev-vdW-DF2": -0.035, "RPBE+D3(0)": -0.045}], "agreement": {"margin": 0.02, "all methods": {"on_each_member's_sign": {"agree": 2, "disagree": 0, "too_close_to_tell": 1}, "on_each_pair's_order": {"agree": 0, "disagree": 0, "too_close_to_tell": 3}}, "HSE06+D3(BJ) against r²SCAN+rVV10": {"on_each_member's_sign": {"agree": 2, "disagree": 0, "too_close_to_tell": 1}, "on_each_pair's_order": {"agree": 0, "disagree": 0, "too_close_to_tell": 3}, "mean_difference": -0.005, "mean_absolute_difference_as_percent_of_the_mean_size": null, "mean_absolute_difference_in_changes_between_members_as_percent_of_their_mean_size": null}, "rev-vdW-DF2 against r²SCAN+rVV10": {"on_each_member's_sign": {"agree": 2, "disagree": 0, "too_close_to_tell": 1}, "on_each_pair's_order": {"agree": 0, "disagree": 0, "too_close_to_tell": 3}, "mean_difference": -0.0143, "mean_absolute_difference_as_percent_of_the_mean_size": null, "mean_absolute_difference_in_changes_between_members_as_percent_of_their_mean_size": null}, "RPBE+D3(0) against r²SCAN+rVV10": {"on_each_member's_sign": {"agree": 2, "disagree": 0, "too_close_to_tell": 1}, "on_each_pair's_order": {"agree": 0, "disagree": 0, "too_close_to_tell": 3}, "mean_difference": -0.0247, "mean_absolute_difference_as_percent_of_the_mean_size": null, "mean_absolute_difference_in_changes_between_members_as_percent_of_their_mean_size": null}}}]}